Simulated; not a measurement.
{"formula": "V4O7", "space_group": "P-1", "property": "relaxed structure and ground state", "method": {"name": "LAK", "program": "VASP 6.6.1", "in_general": "The crystal is relaxed with density functional theory in VASP, a plane-wave PAW code, using LAK, a meta-GGA functional, with spin. DFT starts from a learned potential's guess (PET-MAD or PET-OMat) where that lies near the starting structure, and from the starting structure too where the guess goes far. A few collinear magnetic orders are tried wherever a moment survives, and the relaxation keeps the starting symmetry unless such an order lowers it. All this is at 0 K, for perfectly ordered crystals, without zero-point energy, spin–orbit coupling, a Hubbard U or long-range dispersion forces. VASP gives the energies, forces and stresses, and our own optimiser moves the atoms and the cell, with the stress corrected for the finite cutoff.", "caveats": ["The ground state's runs didn't search the filling of the open d or f shell, so a state of lower energy, perhaps with a gap, may have been missed."]}, "values": {"volume_Å3_per_atom": 10.34, "density_g_per_cm3": 4.61, "formation_energy_eV_per_atom": -2.731, "band_gap_eV": 0.0, "magnetic_order": "ferromagnetic", "net_spin_moment_μB_per_formula_unit": 6.0, "largest_atomic_spin_moment_μB": 1.41}, "structure": {"cell": {"a": 5.586, "b": 6.895, "c": 7.005, "alpha": 63.37, "beta": 71.63, "gamma": 76.51}, "sites": [["V", "2i", 0.1947, 0.0964, 0.256], ["V", "2i", 0.1877, 0.1016, 0.7545], ["V", "2i", 0.2765, 0.632, 0.5924], ["V", "2i", 0.2756, 0.6241, 0.0907], ["O", "2i", 0.0298, 0.1685, 0.0164], ["O", "2i", 0.0835, 0.3983, 0.2514], ["O", "2i", 0.1667, 0.7725, 0.302], ["O", "2i", 0.2013, 0.9452, 0.5711], ["O", "2i", 0.3565, 0.3305, 0.5932], ["O", "2i", 0.4051, 0.5269, 0.8481], ["O", "2i", 0.4555, 0.8917, 0.869]], "relaxed_in": "LAK", "starting_structure": "a measured one from the Crystallography Open Database", "before_relaxation": {"space_group": "P-1", "cell": {"a": 5.514, "b": 6.797, "c": 7.004, "alpha": 63.97, "beta": 70.7, "gamma": 75.46}, "sites": [["V", "2i", 0.1816, 0.0997, 0.2593], ["V", "2i", 0.1856, 0.104, 0.7573], ["V", "2i", 0.2655, 0.6385, 0.5852], ["V", "2i", 0.296, 0.6242, 0.0789], ["O", "2i", 0.0247, 0.1714, 0.0194], ["O", "2i", 0.092, 0.4056, 0.254], ["O", "2i", 0.1695, 0.7746, 0.2974], ["O", "2i", 0.2045, 0.95, 0.5675], ["O", "2i", 0.3571, 0.328, 0.5918], ["O", "2i", 0.3945, 0.5276, 0.8405], ["O", "2i", 0.4582, 0.8896, 0.8714]]}}, "measured": ["Measured at an unlisted temperature: a = 5.514 Å, b = 6.797 Å, c = 7.004 Å, α = 63.97°, β = 70.70° and γ = 75.46° (Marezio et al., Journal of Solid State Chemistry 6, 419, 1973; COD 1528718). The relaxed volume is 3.0% larger. In the measured cell, the relaxed fractional coordinates put every atom within 0.12 Å of its measured place."], "notes_on_the_results": {"notes": ["Relaxed V₄O₇: space group P-1, 22 atoms in the primitive cell, 10.34 Å³ per atom, 4.61 g/cm³", "Neighbours: V1 and V3 have 6 O at 1.88 to 2.18 Å [VO₆ octahedron, uneven bonds, angles 76 to 107°]. V2 and V4 have 6 O at 1.75 to 2.16 Å [VO₆ octahedron, uneven bonds, angles 76 to 109°]. O1, O3 and O4 have 4 V at 1.98 to 2.18 Å. O2, O6 and O7 have 3 V at 1.81 to 2.03 Å. O5 has 3 V (1 at 1.75, 1 at 2.02 and 1 at 2.06 Å). The shortest V–V distance is 2.83 Å.", "Formation energy: −2.731 eV per atom, from bcc V (space group Im-3m, antiferromagnetic in LAK, unlike the real metal) and O₂ molecules.", "Magnetism: ferromagnetic, with a net moment of 6.00 μB per formula unit (μ₀M = 0.615 T). The moments within atomic spheres, whose radii are about 0.4 of each atom's shortest bond and so grow with it, are V1 1.38, V2 0.93, V3 1.41, V4 1.02, O2 −0.09, O5 −0.08, O6 −0.04, O7 −0.05 μB.", "This is the lowest state found from 26 collinear starts. On the structure relaxed from parallel spins, rougher runs with fewer k-points give the states these energies in meV per V, by the share of pairs that are opposed: parallel, 0; none of V1–V2 at 2.83 Å, none of V4–V4 at 2.96 Å, all of V3–V3 at 3.03 Å, none of V2–V3 at 3.49 Å, none of V3–V4 at 3.50 Å and none of V1–V4 at 3.74 Å, +15.6; all of V1–V2 at 2.83 Å, none of V4–V4 at 2.96 Å, none of V3–V3 at 3.03 Å, none of V2–V3 at 3.49 Å, half of V3–V4 at 3.50 Å and all of V1–V4 at 3.74 Å, +18.5. With each relaxed and with the full k-points, the best other state lies 13.3 meV per V higher. The gap depends on that small lead: on the k-points of the final runs in LAK, the opposed order at +13.3 meV per V has a gap of about 0.3 eV, where this one has none. The list leaves out further states, from +19.5 up.", "Band gap (LAK): none, or under 0.05 eV, as the valence and conduction bands touch or nearly do. The density of states at the Fermi level, averaged over about 0.1 eV, is 0.11 per eV per atom. Its spin polarisation is 100%, in favour of the majority spin. It is a half-metal: the minority spin has a gap of 3.62 eV, with the Fermi level 2.54 eV above the gap's lower edge."]}, "run_times": {"this_calculation": ["The learned potential PET-OMat, first guess at the structure, which DFT may not use (22 atoms): 8 s on 4 vCPUs (Intel Xeon).", "VASP, LAK single point, 27 runs (light settings): from 6.4 min (22 atoms, 64 k-points) to 72 min (44 atoms, 32 k-points, spin-polarised) on 16 vCPUs, summing to 10 h.", "VASP, LAK single point, 8 runs (spin-polarised): from 32 min (22 atoms, 216 k-points) to 3.7 h (44 atoms, 108 k-points) on 32 vCPUs, summing to 11 h.", "The learned potential PET-OMat, finite-difference Hessian to precondition DFT's relaxation, 7 runs: from 12 s (22 atoms) to 20 s (44 atoms) on 4 vCPUs, summing to 2.0 min.", "VASP, LAK relaxation, 7 runs (spin-polarised): from 37 min (22 atoms, 48 k-points, 7 steps) to 2.2 h (44 atoms, 24 k-points, 6 steps) on 32 vCPUs, summing to 8.1 h.", "VASP, LAK single point with band energies (22 atoms, 216 k-points, bands at 350 k-points, spin-polarised): 77 min on 32 vCPUs (Intel Xeon).", "Together these used 832 vCPU-hours."]}}